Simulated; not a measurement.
{"formula": "Zr3SnO8", "space_group": "P-43m", "property": "surface energy and band edges", "of": {"face": "(2 1 1)", "terminations": ["half a plane of O, with O at 0.69 Å, ZrSnO (out of ZrSnO2) at 0.93 Å and 2 Zr at 1.98 Å beneath it as cut", "O (out of ZrSnO2), with O at 0.33 Å, half a plane of O at 0.88 Å and 2 Zr at 1.05 Å beneath it as cut"]}, "method": {"name": "r²SCAN on a slab, with HSE06 for the band edges that are marked so", "program": "dft", "known_error": "In our tests on ten faces, ionisation energies were on average 0.4 eV off in HSE06 and 0.8 in r²SCAN, and up to 1.1 and 1.7 too low (MgO), and seven faces' affinities 0.3 and 0.4 eV off on average, and up to 0.9 and 1.2; the surface energy is untested."}, "notes": ["The band edges are the crystal's own, and leave out the face's states in the gap, which either side may hold.", "The cut isn't flat, but goes round some atoms.", "The cut breaks 18.6 Zr–O (2.13 to 2.32 Å) and 6.2 Sn–O (1.97 to 2.57 Å) bonds per nm², for the two new faces together.", "The slab's two sides differ, so its energy and stress are their means, and any pair of numbers is in the order of the terminations.", "The slab is bare and stoichiometric. A learned potential (PET-OMat) chose its cut and starting positions, from which r²SCAN relaxed it, with its middle held. A reconstruction may have been missed.", "The values leave out spin–orbit coupling.", "The remaining notes are on the crystal's structure and ground state.", "The gap in r²SCAN is typically 20 to 30% too narrow, by our tests."], "structure": {"cell": {"a": 5.128}, "sites": [["Zr", "3c", 0, 0.5, 0.5], ["Sn", "1a", 0, 0, 0], ["O", "4e", 0.2219, 0.2219, 0.2219], ["O", "4e", 0.711, 0.711, 0.711]], "relaxed_in": "r²SCAN", "starting_structure": "a calculated one from the Alexandria database", "slab": {"atoms": 96, "thickness_A": 16.7, "surface_cell": {"a": 7.25, "b": 8.88, "gamma": 90.0}}}, "values": {"mean_surface_energy_J_per_m2": 1.3, "ionisation_energy_eV": [7.97, 7.9], "electron_affinity_eV": [3.34, 3.27], "ionisation_energy_hse06_eV": [8.7, 8.66], "electron_affinity_hse06_eV": [2.93, 2.88], "filled_surface_states_above_valence_top_eV": 0.76, "empty_surface_states_below_conduction_bottom_eV": 0.81, "mean_tensile_surface_stress_averaged_over_directions_N_per_m": 4.8, "outer_atoms_move_out_from_slab_middle_A": [{"O": 0.02}, {"O": -0.12}]}, "ground_state": {"method": "r²SCAN", "program": "dft", "energy_above_hull_meV_per_atom": 48, "magnetic_order": "none"}, "run_times": {"this_property": ["The learned potential PET-OMat, first guess at the structure, which DFT may not use (12 atoms): 9 s on 4 vCPUs (AMD EPYC).", "The learned potential PET-OMat, screening and relaxations of candidate slabs, 3 runs (at most 128 atoms): from 3.1 min (1 face) to 5.2 min (9 faces) on 16 vCPUs, summing to 12 min.", "r²SCAN single point, 8 runs: from 4 s (12 atoms, 81 k-points) to 98 s (96 atoms, 9 k-points, cell with vacuum) on 4 vCPUs, summing to 4.7 min.", "r²SCAN relaxation in a fixed cell, 2 runs (9 k-points, cell with vacuum): 78 s (48 atoms, 5 steps) and 1.7 min (72 atoms, 6 steps) on 4 vCPUs (Intel Xeon).", "r²SCAN single point with band energies, 3 runs (cell with vacuum): from 12 s (36 atoms, 16 k-points, bands at 24 k-points) to 51 s (96 atoms, 9 k-points, bands at 16 k-points) on 16 vCPUs, summing to 90 s.", "HSE06 single point with band energies (12 atoms, 54 k-points, bands at 2 k-points): 15 s on 16 vCPUs (Intel Xeon).", "r²SCAN single point with band energies (12 atoms, 54 k-points, bands at 1 k-point): 5 s on 4 vCPUs (Intel Xeon 6975P-C).", "r²SCAN single point, 5 runs (cell with vacuum): from 19 s (48 atoms, 4 k-points) to 91 s (60 atoms, 9 k-points) on 4 vCPUs (Intel Xeon), summing to 3.3 min.", "r²SCAN single point, 2 runs (cell with vacuum): 9 s (60 atoms, 4 k-points) and 44 s (96 atoms, 9 k-points) on 16 vCPUs.", "HSE06 single point, 3 runs (cell with vacuum): from 30 s (24 atoms, 9 k-points) to 37 s (60 atoms, 4 k-points) on 16 vCPUs, summing to 98 s.", "r²SCAN relaxation in a fixed cell, 2 runs (cell with vacuum): 19 s (24 atoms, 16 k-points, 5 steps) and 1.9 min (60 atoms, 6 k-points, 7 steps) on 4 vCPUs (AMD EPYC).", "r²SCAN relaxation in a fixed cell, 2 runs (cell with vacuum): 13 s (36 atoms, 16 k-points, 6 steps) and 67 s (96 atoms, 6 k-points, 7 steps) on 16 vCPUs (Intel Xeon).", "Together these used 5.5 vCPU-hours.", "These runs were for 3 cuts of its faces together."]}}